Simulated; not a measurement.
{"formula": "RbInIBr", "space_group": "P4/mmm", "property": "relaxed structure and formation energy", "method": {"name": "r²SCAN+rVV10", "program": "our DFT code"}, "notes": ["A learned potential took the relaxation's first steps, and DFT finished it. No distortion of lower symmetry was looked for, except any that an order of spins or orbitals brings, so the crystal may be unstable against one.", "The values with spin–orbit coupling rest on a further run, with no atom moved. All the others leave it out. In our tests on six compounds, our DFT code and VASP differed by 0.01 eV per atom on average in the coupling's effect on the formation energy.", "The hull is built from a list of measured and predicted phases of these elements, in the same method. Most of those were relaxed by a learned potential and then loosely by DFT, which in a few left the potential's cell as it was.", "The formation energy is relative to bcc Rb, fcc In, solid I₂ and solid Br₂.", "Our list of phases has no other structure of this formula, so none was compared.", "The gap of a halide in r²SCAN+rVV10 is typically 25 to 35% too narrow, by our tests."], "structure": {"cell": {"a": 4.935, "c": 6.836}, "sites": [["Rb", "1a", 0, 0, 0], ["In", "1d", 0.5, 0.5, 0.5], ["I", "1c", 0.5, 0.5, 0], ["Br", "1b", 0, 0, 0.5]], "relaxed_in": "r²SCAN+rVV10", "before_relaxation": {"source": "a calculated one from the Alexandria database", "space_group": "P4/mmm", "cell": {"a": 5.049, "c": 6.961}, "sites": [["Rb", "1a", 0, 0, 0], ["In", "1d", 0.5, 0.5, 0.5], ["I", "1c", 0.5, 0.5, 0], ["Br", "1b", 0, 0, 0.5]]}}, "values": {"formation_energy_eV_per_atom": -1.167, "energy_above_hull_meV_per_atom": 87, "cohesive_energy_eV_per_atom": 2.77, "band_gap_eV": 1.85, "gap_is_direct": true, "least_direct_gap_eV": 1.85, "density_g_per_cm3": 4.06, "volume_Å3_per_atom": 41.62, "magnetic_order": "none", "formation_energy_with_spin_orbit_eV_per_atom": -1.156, "band_gap_with_spin_orbit_eV": 1.8, "least_direct_gap_with_spin_orbit_eV": 1.8, "dimensions_of_bonding": 3, "is_polar": false, "nearest_neighbours_Å": {"In–I": 3.42, "Rb–Br": 3.42}, "neighbours": {"Rb": "2 Br at 3.42 Å and 4 I at 3.49 Å [RbBr₂I₄ octahedron]", "In": "2 I at 3.42 Å and 4 Br at 3.49 Å [InI₂Br₄ octahedron]", "I": "2 In at 3.42 Å and 4 Rb at 3.49 Å", "Br": "2 Rb at 3.42 Å and 4 In at 3.49 Å"}, "lowest_mixture_of_other_formulas": [{"formula": "RbBr", "space_group": "Pm-3m", "share_of_atoms": 0.5, "formation_energy_eV_per_atom": -1.985, "structure_is_from": "the Materials Project"}, {"formula": "InI", "space_group": "Cmcm", "share_of_atoms": 0.5, "formation_energy_eV_per_atom": -0.522, "structure_is_from": "the Materials Project"}], "energy_above_that_mixture_meV_per_atom": 87}, "notes_on_the_results": {"notes": ["Through its 2 I and 4 Br, In shares edges with 4 In, and corners with 6 In (In–I/Br–In 180°). That count leaves out Rb.", "The RbBr in the mixture lies 3 meV per atom below its usual form, which is in space group Fm-3m (COD 9009737).", "No moments survive from a start with parallel spins.", "The band gap is direct, at R."], "on_the_method": {"known_error": "On compounds with a large volume per atom in our tests, it missed measured formation enthalpies by 0.06 eV per atom and volumes by 1.7% on average. Its competing phases and elements may have used any of our builds. Put on one zero, their energies agreed within 0.13 meV per atom in nine of ten, but about one magnetic run in fifty ended in another state."}}, "run_times": {"relaxation_and_ground_state": ["The learned potential PET-MAD, first guess at the structure, which DFT may not use (4 atoms): 10 s on 4 vCPUs (AMD EPYC).", "Our DFT code, r²SCAN+rVV10 single point, 2 runs (4 atoms): 5 s (36 k-points) and 16 s (64 k-points, spin-polarised) on 4 vCPUs (Intel Xeon).", "Our DFT code, r²SCAN+rVV10 relaxation, 2 runs (4 atoms): 11 s (64 k-points, 5 steps) and 13 s (216 k-points, 4 steps) on 4 vCPUs (Intel Xeon).", "Our DFT code, r²SCAN+rVV10 single point with band energies, 3 runs (4 atoms, 64 k-points): from 6 s (bands at 8 k-points) to 11 s (bands at 19 k-points) on 4 vCPUs (Intel Xeon), summing to 27 s.", "Our DFT code, r²SCAN+rVV10+SOC single point with band energies (4 atoms, 36 k-points, bands at 10 k-points): 9 s on 4 vCPUs (Intel Xeon).", "Together these used 6.1 vCPU-minutes."]}}